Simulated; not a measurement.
{"formula": "YMg4Ag2", "space_group": "Cmmm", "property": "electric field gradients and quadrupole couplings", "method": {"name": "r²SCAN", "program": "dft", "known_error": "In our tests on 74 crystals, 83 quadrupole couplings of various elements lay typically 10% from the measured ones, and within 25% four times in five, though small ones can be far off."}, "notes": ["The gradients are for atoms at rest. Vzz is the tensor's principal value of largest size. A coupling is the size of eQVzz/h, for the isotope's tabulated quadrupole moment Q (Stone, IAEA, INDC(NDS)-0833, 2021). A site's number counts its element's sites in the structure's order."], "caution": "Some of these results are doubtful; see the notes after them.", "values": {"sites": {"Y": {"Vzz_1e21_V_per_m2": 3.08, "asymmetry": 0.05}, "Mg1": {"Vzz_1e21_V_per_m2": 0.74, "asymmetry": 0.44, "Vzz_axis": "along a", "isotope": "25Mg", "quadrupole_coupling_size_MHz": 3.58, "highest_NQR_line_MHz": 1.04}, "Mg2": {"Vzz_1e21_V_per_m2": 0.67, "asymmetry": 0.04, "Vzz_axis": "along c", "isotope": "25Mg", "quadrupole_coupling_size_MHz": 3.22, "highest_NQR_line_MHz": 0.965}, "Ag": {"Vzz_1e21_V_per_m2": -4.09, "asymmetry": 0.01}}}, "structure": {"cell": {"a": 4.281, "b": 17.161, "c": 4.239}, "sites": [["Y", "2a", 0, 0, 0], ["Mg", "4i", 0, 0.3203, 0], ["Mg", "4j", 0, 0.179, 0.5], ["Ag", "4j", 0, 0.4224, 0.5]], "relaxed_in": "r²SCAN", "starting_structure": "a calculated one from the Alexandria database"}, "ground_state": {"method": "r²SCAN", "program": "dft", "energy_above_hull_meV_per_atom": 55, "magnetic_order": "none"}, "notes_on_the_results": {"notes": ["At Y and Ag, a coarser mesh of k-points may change the gradient by up to a quarter, or by 0.04 × 10²¹ V/m² where it is small."]}, "run_times": {"this_property": ["r²SCAN single point with electric field gradients, 2 runs (7 atoms): 11 s (1,200 k-points) and 13 s (2,560 k-points) on 16 vCPUs."]}}